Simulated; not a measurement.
{"formula": "WCo5Ga4", "space_group": "P4/mmm", "property": "phonon-limited electrical resistivity", "method": {"name": "An attempt at harmonic phonons and their coupling to the electrons by linear response in r²SCAN, without spin–orbit coupling, and then at the Boltzmann equation, whose result our own script scales to the converged plasma energy", "program": "dft", "known_error": "In our tests it gave 0.35 to 1.6 times the measured resistivities of 37 compounds, and typically 0.85 times."}, "notes": ["Spin fluctuations are left out, and if they are strong here they would add to the resistivity. Spin–orbit coupling is left out, which may matter with W.", "The remaining notes are on the crystal's structure and ground state.", "r²SCAN puts the magnetic metals Cr, Fe and Co too low in energy beside many of their compounds, so one that has been made can seem unstable, most of all where that element is among its competing phases.", "r²SCAN can give a metal moments that are too large, or that the real one lacks, and can choose the wrong order."], "caution": "Some of these results are doubtful; see the notes after them.", "values": {"resistivity_300K_microohm_cm": null}, "structure": {"cell": {"a": 2.806, "c": 15.276}, "sites": [["W", "1a", 0, 0, 0], ["Co", "1d", 0.5, 0.5, 0.5], ["Co", "2h", 0.5, 0.5, 0.1116], ["Co", "2h", 0.5, 0.5, 0.3077], ["Ga", "2g", 0, 0, 0.2109], ["Ga", "2g", 0, 0, 0.4037]], "relaxed_in": "r²SCAN", "starting_structure": "a calculated one from the Alexandria database"}, "ground_state": {"method": "r²SCAN", "program": "dft", "energy_above_hull_meV_per_atom": 24, "magnetic_order": "ferrimagnetic"}, "notes_on_the_results": {"notes": ["No value is given. The ground state has moments, which a run in PBEsol didn't keep, and this calculation is of the crystal without them.", "The run for the linear response has 2.5 times as many states at the Fermi level as the ground state's, so its coupling could be that of another state. Relaxed again, its volume is 2.5% smaller. The run's numbers follow all the same. They may be far off.", "The DFT code relaxed the crystal again in r²SCAN, where its volume is 2.5% smaller. Linear response gave its harmonic phonons and their coupling to the electrons, on a mesh that stands for a supercell 11 Å wide. The electrons' smearing of 0.4 eV, with which the phonons were calculated, can hide a weak charge-density wave. For the sums over the Fermi surface, the phonons and their coupling were interpolated onto a much denser mesh.", "By the Boltzmann equation, phonons give a perfect crystal 14.7 μΩ cm at 300 K, as the inverse of its mean conductivity. It is 14.7 in the plane of a and b, and 14.5 along c.", "Carriers, in r²SCAN: a plasma energy of 3.94 eV, 0.68 states per eV per atom at the Fermi level, and a root mean square speed of 0.32 × 10⁶ m/s. The plasma energy is a root mean square over directions. It is 4.05 in the plane of a and b, and 3.70 along c. The density of states is averaged over much less than 0.1 eV, and a mean over that range differs from it.", "Scattering: λ = 0.30, and λ_tr = 0.29 with each collision counted by how much it turns the current. Half of λ_tr comes from phonons under 17.2 meV. The lifetime, by Drude's formula, is 21.5 fs.", "In μΩ cm, the resistivity is 1207 λ_tr over the square of the plasma energy in eV, times 0.95 for how fully 300 K excites the phonons, and times 0.69 for the rest: the current favours the states that scatter least, and the bands change within kT of the Fermi level. With only the temperature and the phonons' excitation changed, as in Ziman's formula, it rises by 0.366% per K at 300 K, and falls to 2.13 μΩ cm at 77 K, where that formula errs high. Half of the resistivity at 77 K comes from phonons under 15.3 meV.", "The mean free path, weighted by the current, is 18.4 nm. A square wire 8 nm wide along a, the best of three directions at right angles, would have 38.9 μΩ cm, if its walls scatter every electron diffusely. Wires in other directions may differ: in our two tests on cubic metals, they gave up to 7% more in NiAl, and about twice as much in ReO₃.", "By Drude's formula, the resistivity is scaled from the plasma energy on the Fermi surface's mesh to the converged one. The mean free path isn't scaled, and its change with the mesh isn't given. With an eighth of the points on the mesh for the Fermi surface, the resistivity comes out within 1%, and the wire's differs by 1%. The density of states on the mesh for the Fermi surface is 6% below the converged one, so λ is probably about as much too low. The figure that is given for the states at the Fermi level is the converged one, and not the mesh's. The phonons' own mesh wasn't refined. At q = (0, 0, 0.5), q = (0.5, 0, 0.5) and q = (0.5, 0.5, 0.5) in the reciprocal axes of the cell that is given, where a distortion would double the primitive cell, the phonons are merely interpolated, so an instability there could be missed."]}, "run_times": {"this_property": ["r²SCAN single point, 2 runs (10 atoms): 6 s (64 k-points) and 30 s (784 k-points) on 4 vCPUs.", "r²SCAN relaxation (10 atoms, 507 k-points, 7 steps): 8 s on 16 vCPUs (AMD EPYC).", "r²SCAN DFPT electron–phonon coupling with its ground state, Boltzmann resistivity and Eliashberg equations (10 atoms, 432 k-points, 16-point q-mesh, 8,192-point fine k- and q-mesh): 29 min on 60 vCPUs (Intel Xeon).", "Together these used 29 vCPU-hours."]}}